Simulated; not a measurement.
{"formula": "PdSnS3", "space_group": "C2/m", "property": "Seebeck coefficient against doping and temperature", "of": {"carriers": "electrons"}, "method": {"name": "Boltzmann equation at a constant relaxation time, on HSE06's bands with spin–orbit coupling, as our own script fitted them to its levels and r²SCAN's", "program": "The DFT code and BoltzTraP2 26.3.1", "known_error": "In our only tests with gaps over 1 eV in r²SCAN, on three oxides and TiCoSb, whose gaps reach 2.2 eV, it fell short of all 14 measured coefficients, typically by a third. Our checks add no k-points between the lines that a note describes, so a value can occasionally be off by several times what they show, above all where many bands cross near an edge, as in a supercell."}, "notes": ["Each mass is that of one parabolic band with as many electrons and the same conductivity or Seebeck coefficient.", "The values without an axis are for grains of all orientations side by side. In so low a symmetry the axes are the conductivity's principal ones, which are found anew at each doping and temperature.", "While one sign of carrier conducts, the coefficient depends on how the relaxation time changes with energy, and not on its length. The second set of values has scattering in proportion to the density of states, which in doped crystals missed measurements by more, nearly always falling short, and sometimes had the wrong sign.", "Doping only moves the Fermi level in the static crystal's bands, which is crude at 10²¹ per cm³. Phonon drag and polarons are left out, and whether the crystal can be so doped or so heated isn't calculated.", "The remaining notes are on the crystal's structure and ground state.", "The gap in r²SCAN+rVV10 is typically 20 to 30% too narrow, by our tests."], "caution": "Some of these results are doubtful; see the notes after them.", "values": {"net_doping_per_cm3": [1e+18, 1e+19, 1e+20, 1e+21], "seebeck_coefficient_microvolt_per_K": {"300 K": [-466, -272, -107, -36], "600 K": [-564, -367, -184, -75], "900 K": [-631, -434, -245, -109]}, "seebeck_coefficient_with_scattering_by_density_of_states_microvolt_per_K": {"300 K": [-414, -222, -66, 23], "600 K": [-502, -305, -122, 13], "900 K": [-556, -358, -167, -10]}, "seebeck_coefficient_by_axis_microvolt_per_K": {"best conducting": {"300 K": [-468, -274, -109, -45], "600 K": [-568, -372, -190, -91], "900 K": [-643, -446, -258, -128]}, "second": {"300 K": [-466, -271, -106, -28], "600 K": [-560, -364, -179, -56], "900 K": [-620, -423, -232, -82]}, "third": {"300 K": [-464, -270, -103, -16], "600 K": [-554, -357, -172, -45], "900 K": [-613, -415, -224, -84]}}, "conductivity_over_relaxation_time_1e18_per_ohm_m_s": {"300 K": [0.062, 0.62, 5.8, 37], "600 K": [0.056, 0.55, 5.2, 35], "900 K": [0.047, 0.47, 4.5, 31]}, "conductivity_over_relaxation_time_by_axis_1e18_per_ohm_m_s": {"best conducting": {"300 K": [0.09, 0.9, 8.5, 61], "600 K": [0.082, 0.82, 7.8, 59], "900 K": [0.072, 0.72, 6.9, 54]}, "second": {"300 K": [0.076, 0.76, 7.0, 42], "600 K": [0.067, 0.67, 6.3, 38], "900 K": [0.055, 0.55, 5.2, 32]}, "third": {"300 K": [0.02, 0.2, 1.8, 8.9], "600 K": [0.018, 0.17, 1.6, 8.2], "900 K": [0.014, 0.14, 1.3, 7.2]}}, "undoped_seebeck_coefficient_microvolt_per_K": {"900 K": -543}, "undoped_seebeck_coefficient_with_scattering_by_density_of_states_microvolt_per_K": {"900 K": -667}, "undoped_seebeck_coefficient_by_axis_microvolt_per_K": {"best conducting": {"900 K": -743}, "second": {"900 K": -650}, "third": {"900 K": 240}}, "undoped_conductivity_over_relaxation_time_1e18_per_ohm_m_s": {"900 K": 3.1e-05}, "undoped_conductivity_over_relaxation_time_by_axis_1e18_per_ohm_m_s": {"best conducting": {"900 K": 4.4e-05}, "second": {"900 K": 3.5e-05}, "third": {"900 K": 1.6e-05}}, "undoped_carriers_of_each_sign_per_cm3": {"900 K": 480000000000000.0}, "fermi_level_above_the_conduction_band_bottom_eV": {"300 K": [-0.07, -0.01, 0.08, 0.33], "600 K": [-0.21, -0.09, 0.05, 0.3], "900 K": [-0.38, -0.19, 0.0, 0.26]}, "conductivity_mass_in_electron_masses": {"300 K": [0.45, 0.46, 0.49, 0.75], "600 K": [0.51, 0.51, 0.54, 0.81], "900 K": [0.6, 0.6, 0.63, 0.9]}, "seebeck_mass_in_electron_masses": {"300 K": [0.81, 0.81, 0.84, 1.2], "600 K": [0.86, 0.87, 0.9, 1.3], "900 K": [0.97, 0.97, 1.0, 1.3]}, "highest_power_factor_over_relaxation_time_1e10_W_per_m_K2_s": {"300 K": 6.8, "600 K": 19, "900 K": 37}, "doping_at_that_power_factor_per_cm3": {"300 K": 7e+19, "600 K": 1e+21, "900 K": 9e+20}, "seebeck_coefficient_at_that_power_factor_microvolt_per_K": {"300 K": -132, "600 K": -75, "900 K": -115}, "with_a_coefficient_of_at_least_100_microvolt_per_K": {"highest_power_factor_over_relaxation_time_1e10_W_per_m_K2_s": {"600 K": 19}, "doping_at_that_power_factor_per_cm3": {"600 K": 2e+20}, "seebeck_coefficient_at_that_power_factor_microvolt_per_K": {"600 K": -127}}, "gap_of_these_bands_eV": 1.97}, "structure": {"cell": {"a": 14.735, "b": 3.595, "c": 9.247, "beta": 107.76}, "sites": [["Pd", "4i", 0.1193, 0, 0.4732], ["Sn", "4i", 0.4127, 0, 0.1864], ["S", "4i", 0.1324, 0, 0.9915], ["S", "4i", 0.3184, 0, 0.3606], ["S", "4i", 0.4154, 0, 0.6992]], "relaxed_in": "r²SCAN+rVV10", "starting_structure": "a guess, made by putting other elements into another crystal's structure, and relaxing or resizing it with learned potentials"}, "ground_state": {"method": "r²SCAN+rVV10", "program": "dft", "energy_above_hull_meV_per_atom": 88, "magnetic_order": "none"}, "notes_on_the_results": {"notes": ["The bands are r²SCAN's, corrected by a fit to HSE06's own levels at 51 k-points. Near the edges the fit misses a point that is left out of it by about 15 meV, on average.", "The bands have a gap of 1.97 eV, against a gap of 1.16 eV in r²SCAN with spin–orbit coupling.", "Within 0.3 eV of their bottom, the conduction bands have minima at a point near k = (0.01, 0.23, −0.5) (2 valleys). Here k is in the reciprocal axes of the conventional cell. Valleys with a barrier of under 15 meV between them count as one. Where two bands cross, the interpolation can make the crossing look like a valley.", "The sums count the calculated bands' states within 1.2 eV of the band edges, with BoltzTraP2's limit on the Fermi function's argument (fd._FD_XMAX) set to 60. For the second set, our script finds the mean squared velocity at each energy in bins of 0.005 meV, on up to eight randomly shifted k-meshes.", "BoltzTraP2 interpolated the bands from 1,555 k-points that symmetry leaves distinct, and misses further points near the edges by about 1 meV. The crystal's lattice planes lie up to 8.8 Å apart, so each k-point near a band edge was put on a line of 16 across the zone, at right angles to those planes. As a check, the sums were repeated with lines of half as many, and with a Fourier series that is smoother from one line to the next, each time with other random shifts. That changes the given tables of Seebeck coefficients and conductivities by 1% or less, with a coefficient's size taken as at least 86 μV/K and at most 500.", "The undoped values hang on the gap, and the coefficient above all on the assumption that electrons and holes have the same relaxation time. At 900 K they hold only for a perfect crystal, since a real one's defects can outnumber so few carriers. At 300 and 600 K so few carriers cross the gap that they aren't given.", "The highest power factor is sought among the dopings of 10¹⁷ to 10²¹ per cm³ that give the coefficient the carriers' own sign, and leave the Fermi level within 0.5 eV of the gap. At 600 K it is still rising at one of those limits. At 600 K its coefficient is under 100 μV/K in size, so the carriers' own conduction of heat would leave a poor thermoelectric."]}, "run_times": {"this_property": ["r²SCAN single point, 2 runs (10 atoms): 9 s (60 k-points) and 18 s (180 k-points) on 4 vCPUs (AMD EPYC).", "r²SCAN single point with band energies (10 atoms, 60 k-points, bands at 89 k-points): 10 s on 16 vCPUs (AMD EPYC).", "r²SCAN single point with band energies, 2 runs (10 atoms, 60 k-points): 13 s (bands at 30 k-points) and 15 s (bands at 46 k-points) on 4 vCPUs (AMD EPYC).", "r²SCAN+SOC single point with band energies, 7 runs (10 atoms, 60 k-points): from 8 s (bands at 9 k-points) to 70 s (bands at 90 k-points) on 16 vCPUs, summing to 2.9 min.", "Gaussian-process model of a hybrid's correction to the bands, 4 runs: 1 s each on 4 vCPUs (AMD EPYC), summing to 4 s.", "HSE06+SOC single point with band energies, 3 runs (10 atoms, 25 k-points, light settings): from 52 s to 97 s (both of those: bands at 12 k-points) on 16 vCPUs, summing to 3.5 min.", "r²SCAN+SOC single point with band energies, 9 runs (10 atoms, 60 k-points): from 25 s (bands at 143 k-points) to 5.1 min (bands at 142 k-points) on 16 vCPUs (Intel Xeon), summing to 17 min.", "BoltzTraP2, band interpolation and Boltzmann transport, 3 runs (10 atoms): from 20 s (10 bands, 787 irreducible k-points) to 32 s (11 bands, 1,555 irreducible k-points) on 4 vCPUs (AMD EPYC), summing to 80 s.", "BoltzTraP2, band interpolation and search for valleys (10 atoms, 11 bands, 276 irreducible k-points): 5 s on 4 vCPUs (AMD EPYC).", "Together these used 6.4 vCPU-hours."]}}